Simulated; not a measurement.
{"reaction": "La(NHtBu)3 → La(NH2)(NHtBu)2 + Me2C=CH2", "what": "Loss of an alkene from NHtBu in tris(tert-butylamido)lanthanum, in the gas", "ligands": {"NHtBu": "tert-butylamido", "NH2": "amido"}, "about": "Each species is calculated as one uncharged molecule in vacuum, in its lowest form found, whatever its form in a real solid, liquid or vapour. Molecules are chosen to fill series, and some have never been made.", "series": ["Loss of an alkene from NHtBu in M(NHtBu)3, in the gas", "Loss of an alkene from X in LaX3, in the gas"], "method": {"program": "The DFT code, in Gaussian basis sets, with all electrons and scalar relativity (X2C).", "structures": "Shapes, conformers and spins were searched with the learned potential OrbMol-v2. The lowest few of each spin were then relaxed in PBE0-D3(BJ), which also gave the harmonic vibrations. That used x2c-TZVPPall on C and H, and the energies' basis on other atoms.", "energies": "Single points on those structures, each with a search for lower electronic states, in x2c-TZVPPall (quadruple zeta from K on) with added diffuse functions, and with no counterpoise correction. Open shells are unrestricted, and so is a singlet where that lowers it. Each species has the spin that is lowest in ωB97M-V, which is the main method. ωB97M(2) is a double hybrid.", "CCSD(T)": "On restricted Hartree–Fock orbitals, in x2c-TZVPPall, plus MP2's change on going to x2c-QZVPPall with added diffuse functions. Hf to Hg instead have cc-pwCVTZ-PP and cc-pwCVQZ-PP, with core potentials. The valence is correlated, with any shells just under it, and the rest is frozen. It isn't extrapolated to a complete basis.", "thermal_terms": "An ideal gas at 1 bar, of rigid rotors with PBE0-D3(BJ)'s unscaled harmonic vibrations. The entropy of modes under about 100 cm⁻¹ is damped by Grimme's formula. Only one conformer counts, so entropies and free energies of floppy molecules are rough. All the methods share these terms, and the spin–orbit shift.", "charges_and_bond_orders": "Intrinsic charges and spin populations come from the DFT code's own form of intrinsic atomic orbitals, and bond orders are Wiberg–Mayer indices in similar orbitals.", "spin_orbit_coupling": "Its shift is that of self-consistent two-component PBE0, in a triple-zeta basis with spin–orbit core potentials on heavy atoms. A light degenerate radical has its first-order lowering instead, and a free F, Cl or Br atom has its hydride's shift plus that lowering (an atom's from the DFT code's built-in PBE atom)."}, "check_against_measurements": "This kind of step is unchecked, as the check had no such case. On 16 measured enthalpies of reductive elimination (of H2, CH4, SiH4 or a halogen, mostly from groups 13 and 14), ωB97M-V is off by a mean of 11 kJ/mol (3.7%), and passes the marks that were set beforehand.", "check_of_the_search": "Of 139 random reactions that were searched again, with 2.5 times the effort and other random starts, 0 of 263 species and 2 of 32 saddles came out over 4 kJ/mol lower. The largest fall in a barrier was 41 kJ/mol (13%). The reaction enthalpies moved by a mean of 0.1 kJ/mol (0.04%). That leaves out 1 whose repeat hadn't ended.", "products_less_reactants": {"enthalpy_at_298_K_kJ_per_mol": {"ωB97M-V": 65.7, "PBE0-D3(BJ)": 72.9, "r²SCAN-D4": 66.8, "ωB97M(2)": 70.7, "CCSD(T)": 68.8}, "agreement": "The 5 values agree on its sign. They span 7 kJ/mol, or 11% of ωB97M-V's.", "its_parts_kJ_per_mol": {"ωB97M-V electronic energy": 76.1, "spin–orbit shift": 0.0, "PBE0-D3(BJ) zero-point energy": -13.0, "heating to 298 K": 2.7}, "PBE0-D3(BJ)_entropy_at_298_K_J_per_mol_K": 205, "ωB97M-V_Gibbs_energy_at_1_bar_kJ_per_mol": {"298 K": 5, "500 K": -39, "700 K": -84}, "D3(BJ)_dispersion's_part_of_PBE0's_value_kJ_per_mol": 18.4}, "barrier": {"path": "One step, in the reactant's spin, in which a hydrogen moves from the alkyl group's second carbon to the ligand's donor atom, whose bond to that group breaks. No other mechanism was searched, and one may be faster.", "no_result": "In 32 tries the learned potential OrbMol-v2 found no saddle point that joins these reactants and products. That doesn't show that there is none."}, "species": [{"species": "La(NHtBu)3", "name": "tris(tert-butylamido)lanthanum", "formula": "C12H30LaN3", "spin": "singlet", "starts_relaxed": {"by the learned potential": 48, "by DFT, until clearly higher": 2}, "in_PBE0-D3(BJ)": {"bonds_to_the_centre": [{"ligand": "NHtBu", "count": 3, "distances_Å": {"La–N": 2.284}, "bond_order": 1.01, "relaxed_force_constant_N_per_m": 176, "ligand's_intrinsic_charge_e": -0.36}], "angles_degrees": {"N–La–N": [120]}, "centre's_charge_e": {"intrinsic": 1.1, "Bader": 2.03}, "dipole_moment_D": 0.28, "highest_filled_level_eV": -5.59, "orbital_gap_eV": 4.53, "zero_point_energy_kJ_per_mol": 1075.4, "entropy_at_298_K_J_per_mol_K": 660, "strongest_harmonic_infrared_bands_[cm⁻¹,km/mol]": [[535, 187], [554, 214], [1248, 484], [3111, 207], [3120, 319]], "atoms_Å": "La 0.000 0.000 0.000; C 4.285 0.909 0.823; C 3.379 0.531 -0.350; C 2.814 1.805 -0.972; C 4.207 -0.210 -1.402; N 2.264 -0.284 0.099; H 5.127 1.530 0.503; H 3.717 1.456 1.578; H 4.690 0.010 1.294; H 2.229 2.371 -0.240; H 2.174 1.571 -1.828; H 3.611 2.460 -1.330; H 5.048 0.392 -1.756; H 4.609 -1.136 -0.982; H 3.582 -0.473 -2.258; H 2.627 -1.136 0.522; C -1.795 -3.025 2.738; C -1.141 -2.945 1.357; C 0.368 -3.112 1.511; C -1.681 -4.079 0.482; N -1.390 -1.654 0.741; H -2.876 -2.892 2.653; H -1.410 -2.233 3.384; H -1.610 -3.989 3.220; H 0.616 -4.070 1.971; H 0.786 -2.325 2.147; H 0.867 -3.078 0.537; H -1.495 -5.060 0.928; H -1.212 -4.050 -0.504; H -2.759 -3.969 0.345; H -2.394 -1.524 0.639; C -2.542 3.603 -0.659; C -2.234 2.257 -1.318; C -3.180 1.200 -0.755; C -2.461 2.376 -2.826; N -0.872 1.841 -1.032; H -2.403 3.535 0.422; H -1.864 4.373 -1.037; H -3.567 3.928 -0.859; H -4.223 1.461 -0.941; H -3.056 1.100 0.328; H -2.999 0.225 -1.220; H -2.264 1.419 -3.314; H -1.781 3.117 -3.254; H -3.484 2.682 -3.061; H -0.230 2.541 -1.396"}}, {"species": "La(NH2)(NHtBu)2", "name": "amidobis(tert-butylamido)lanthanum", "formula": "C8H22LaN3", "spin": "singlet", "starts_relaxed": {"by the learned potential": 40, "by DFT, until clearly higher": 2}, "in_PBE0-D3(BJ)": {"bonds_to_the_centre": [{"ligand": "NH2", "count": 1, "distances_Å": {"La–N": 2.281}, "bond_order": 1.04, "relaxed_force_constant_N_per_m": 185, "ligand's_intrinsic_charge_e": -0.4}, {"ligand": "NHtBu", "count": 2, "distances_Å": {"La–N": 2.282}, "bond_order": 1.02, "relaxed_force_constant_N_per_m": 178, "ligand's_intrinsic_charge_e": -0.37}], "angles_degrees": {"N–La–N": [118, 120, 122]}, "centre's_charge_e": {"intrinsic": 1.14, "Bader": 2.04}, "dipole_moment_D": 0.28, "highest_filled_level_eV": -5.7, "orbital_gap_eV": 4.65, "zero_point_energy_kJ_per_mol": 779.1, "entropy_at_298_K_J_per_mol_K": 575, "strongest_harmonic_infrared_bands_[cm⁻¹,km/mol]": [[475, 304], [538, 138], [549, 183], [1248, 247], [3120, 206]], "atoms_Å": "La 0.000 0.000 0.000; N 1.802 0.254 -1.374; H 2.019 1.057 -1.954; H 2.554 -0.410 -1.529; C -0.466 -2.587 3.572; C -1.123 -2.381 2.206; C -2.210 -1.317 2.334; C -1.763 -3.696 1.757; N -0.153 -1.917 1.228; H -0.019 -1.654 3.920; H -1.185 -2.930 4.321; H 0.329 -3.334 3.501; H -2.971 -1.613 3.058; H -1.788 -0.366 2.673; H -2.715 -1.156 1.376; H -2.254 -3.566 0.790; H -2.503 -4.055 2.477; H -1.000 -4.470 1.644; H 0.572 -2.625 1.124; C -2.969 3.130 -1.089; C -1.652 2.983 -0.325; C -1.575 4.070 0.750; C -0.490 3.164 -1.298; N -1.541 1.662 0.268; H -3.816 2.989 -0.413; H -3.065 4.117 -1.548; H -3.037 2.373 -1.874; H -1.650 5.073 0.320; H -0.632 3.995 1.295; H -2.389 3.950 1.468; H -0.521 4.144 -1.776; H -0.524 2.412 -2.094; H 0.472 3.083 -0.781; H -2.316 1.522 0.911"}}, {"species": "Me2C=CH2", "name": "isobutene", "formula": "C4H8", "smiles": "C=C(C)C", "spin": "singlet"}], "run_times": ["search over shapes, conformers and spins, with the learned potential OrbMol-v2, 3 runs (12 to 46 atoms): 18 to 486 s each on 4 vCPUs (AMD EPYC, Intel Xeon).", "PBE0-D3(BJ) relaxations and vibrations, in the DFT code, 2 runs (34 to 46 atoms): 704 to 951 s each on 16 vCPUs (AMD EPYC).", "single points in four functionals, with PBE0's charges and bond orders, in the DFT code, 2 runs (34 to 46 atoms): 265 to 463 s each on 16 vCPUs (AMD EPYC).", "PBE0-D3(BJ) relaxations and vibrations, in the DFT code (12 atoms): 16 s on 4 vCPUs (AMD EPYC).", "single points in four functionals, with PBE0's charges and bond orders, in the DFT code (12 atoms): 53 s on 4 vCPUs (AMD EPYC).", "PBE0 single points without and with spin–orbit coupling, in the DFT code, 2 runs (34 to 46 atoms): 41 to 51 s each on 16 vCPUs (AMD EPYC).", "CCSD(T) in a triple-zeta basis, and MP2 in a quadruple-zeta one, in the DFT code, 2 runs (34 to 46 atoms): 65 to 616 s each on one H200.", "PBE0 single points without and with spin–orbit coupling, in the DFT code (12 atoms): 4 s on 4 vCPUs (AMD EPYC).", "CCSD(T) in a triple-zeta basis, and MP2 in a quadruple-zeta one, in the DFT code (12 atoms): 16 s on 8 vCPUs (AMD EPYC).", "search for the saddle point, with the learned potential OrbMol-v2 (46 atoms): 2,169 s on 4 vCPUs (AMD EPYC)."]}